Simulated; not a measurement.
{"formula": "Sr2AgSn8", "space_group": "P4/mmm", "property": "plasma frequency and Fermi velocity", "method": {"name": "r²SCAN", "program": "The DFT code and BoltzTraP2 26.3.1", "known_error": "In our tests on 28 metals, its plasma frequencies missed the measured ones by 13% in the median and were mostly too high, most of all in the magnets Fe and FeSn, at 1.7 and 2.6 times the measured."}, "notes": ["BoltzTraP2 interpolated the bands from 8316 irreducible k-points. The sums over the Fermi surface are at 300 K, without spin–orbit coupling. The plasma frequency is Drude's, unscreened. All electrons are taken to have one mean free path λ, which isn't calculated. Correlations that make electrons heavier are left out.", "The remaining notes are on the crystal's structure and ground state.", "r²SCAN puts grey tin, the reference for Sn, about 0.1 eV per atom too far below white tin, the metal (against the real difference in Mehl et al., arXiv:2010.07168). So a metal's formation energy can be about 0.1 eV too high for each Sn atom, as our fit to measured intermetallics also finds, with a wide scatter. That changes its energy above the hull only where elemental Sn is a competing phase."], "structure": {"cell": {"a": 4.956, "c": 12.526}, "sites": [["Sr", "2g", 0, 0, 0.3107], ["Ag", "1a", 0, 0, 0], ["Sn", "2e", 0, 0.5, 0.5], ["Sn", "2h", 0.5, 0.5, 0.3133], ["Sn", "4i", 0, 0.5, 0.1242]], "relaxed_in": "r²SCAN", "starting_structure": "a calculated one from the Alexandria database"}, "values": {"plasma_frequency_eV": 5.23, "rms_fermi_velocity_1e5_m_per_s": 8.23, "resistivity_times_mean_free_path_1e-16_ohm_m2": 15.9, "lowest_plasma_frequency_eV": 4.84, "highest_plasma_frequency_eV": 5.42, "resistivity_times_mean_free_path_along_best_axis_1e-16_ohm_m2": 15.3, "resistivity_times_mean_free_path_along_worst_axis_1e-16_ohm_m2": 17.1}, "ground_state": {"method": "r²SCAN", "program": "dft", "energy_above_hull_meV_per_atom": 135, "magnetic_order": "none"}, "notes_on_the_results": {"notes": ["The plasma frequency is 5.42 eV in the ab plane and 4.84 along c, with a root mean square of 5.23. On their own k-mesh, these sums have 0.43 states per eV and atom at the Fermi level.", "The resistivity times λ is 15.3 × 10⁻¹⁶ Ω m² in the ab plane and 17.1 along c, with a harmonic mean of 15.9."]}, "run_times": {"this_property": ["r²SCAN single point with band energies (11 atoms, 144 k-points, bands at 40 k-points): 21 s on 4 vCPUs (AMD EPYC).", "r²SCAN single point with band energies, 17 runs (11 atoms, 144 k-points): from 11 s (bands at 84 k-points) to 75 s (bands at 1,664 k-points) on 16 vCPUs (AMD EPYC), summing to 13 min.", "BoltzTraP2, band interpolation and Boltzmann transport, 6 runs (11 atoms): from 4 s (6 bands, 40 irreducible k-points) to 76 s (7 bands, 3,040 irreducible k-points) on 4 vCPUs (AMD EPYC), summing to 2.0 min.", "BoltzTraP2, band interpolation and Boltzmann transport (11 atoms, 7 bands, 8,316 irreducible k-points): 5.5 min on 32 vCPUs (Intel Xeon).", "Together these used 6.5 vCPU-hours."]}}